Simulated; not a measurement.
{"formula": "La5Co2In", "space_group": "Immm", "property": "Bader charges", "method": {"name": "r²SCAN, with Bader's analysis of the density", "program": "our DFT code", "known_error": "In our tests on over 100 crystals, our DFT code's and VASP's mean charges of an element differed by 0.01 e in the median, and by about 0.3 e at most, in perchlorates, where our DFT code's match a calculation with all the electrons."}, "notes": ["Sites are numbered by element in the order of the structure's list, and are given only where an element's atoms differ by 0.05 e or more.", "A Bader charge is not an oxidation state: in a salt it's usually smaller, and in an alloy it also counts how the atoms share the space.", "Our own script averages the atoms' charges, and gives any maximum of the density on a bond between two like atoms of a non-metal or metalloid to those atoms.", "Electrons between the atoms, as in an electride, count as an atom's unless the density has a maximum there.", "The remaining notes are on the crystal's structure and ground state.", "r²SCAN puts the magnetic metals Cr, Fe and Co too low in energy beside many of their compounds, so one that has been made can seem unstable, most of all where that element is among its competing phases."], "values": {"mean_charges_e": {"La": 0.88, "Co": -1.5, "In": -1.41}, "charges_of_unlike_sites_e": {"La1": 0.59, "La2": 0.95}, "mean_basin_volumes_Å3": {"La": 27.3, "Co": 24.4, "In": 40.8}}, "structure": {"cell": {"a": 4.019, "b": 7.294, "c": 15.45}, "sites": [["La", "2a", 0, 0, 0], ["La", "8l", 0, 0.239, 0.3477], ["Co", "4i", 0, 0, 0.1801], ["In", "2d", 0.5, 0, 0.5]], "relaxed_in": "r²SCAN", "starting_structure": "a calculated one from the Alexandria database"}, "ground_state": {"method": "r²SCAN", "program": "our DFT code", "energy_above_hull_meV_per_atom": 136, "magnetic_order": "none"}, "run_times": {"this_property": ["Our DFT code, r²SCAN single point with Bader charges (8 atoms, 432 k-points): 40 s on 4 vCPUs (AMD EPYC)."]}}